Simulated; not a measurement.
{"formula": "RbMnCl3·2H2O", "space_group": "P-1", "property": "orbital make-up of the electronic states", "method": {"name": "r²SCAN+U (U = 1.7 eV on Mn), with Löwdin's projections of the states", "program": "our DFT code", "known_error": "In our tests on eleven compounds of Cr to Ni, VASP's U, which acts on other orbitals than our DFT code's, gave the d states 1 to 9 points more of the valence edge, in one made the lowest empty state another band's, and moved the d states' centre up by up to 0.4 eV and the anion's p down by up to 0.6 in the five where those were compared, while another choice of orbitals often changes a share by 10 to 60% of itself."}, "notes": ["Our DFT code projects the states on free atoms' orbitals, made orthogonal by Löwdin's method, and our own script averages over energy, so counts and shares are approximate.", "A shell's centre is the mean energy of the middle 80% of its filled states, over all its element's atoms, and its marks are the means around their 10% and 90% points. Its count includes its share of the bonds, so a formally empty shell has one too.", "What a shell has below the lowest energy that is counted, as in the 2s bands of N, O and F, is left out, so its count can be short.", "Energies are from the valence-band top, and states are counted down to −12 eV, or −17 for Rb 4p. A shell may have gaps between its marks, so its centre is a mean and needn't be a level. Weight in a distant band can pull a mark far out, and the centre too.", "The U lowers the filled states of the shell that it acts on and raises the empty ones, so these figures depend on its size.", "The shares of the highest filled and the lowest empty state are means over any states that are degenerate with them. Those within 0.3 eV can differ, since a flatter band nearby can outweigh that state.", "The rest of the states lies in shells that aren't named, such as most elements' outer s, or in no orbital, as between the atoms. At the lowest empty state it is so large that the named shells are a poor description. Most metals' empty p shells aren't projected on, so their neighbours' counts and shares take in part of that weight.", "These states are calculated without spin–orbit coupling, which would split Rb 4p.", "The remaining notes are on the crystal's structure and ground state.", "In our tests on five chlorides and bromides, the gap in r²SCAN with a U was up to 1.5 eV too narrow.", "r²SCAN+U can choose the wrong magnetic order, or give one to a crystal that really has none."], "values": {"filled_shells": {"Rb 4p": {"electrons_per_atom": 6.0, "centre_eV": -9.38, "lower_mark_eV": -9.5, "upper_mark_eV": -9.3}, "Mn 3d": {"electrons_per_atom": 5.2, "centre_eV": -2.33, "lower_mark_eV": -4.0, "upper_mark_eV": -0.3}, "O 2p": {"electrons_per_atom": 5.1, "centre_eV": -5.07, "lower_mark_eV": -8.4, "upper_mark_eV": -1.9}, "H 1s": {"electrons_per_atom": 0.4, "centre_eV": -7.86, "lower_mark_eV": -8.4, "upper_mark_eV": -4.3}, "Cl 3p": {"electrons_per_atom": 5.7, "centre_eV": -1.94, "lower_mark_eV": -3.3, "upper_mark_eV": -1.0}}, "shares_within_0.3_eV_of_the_valence_band_top_percent": {"Cl 3p": 56, "Mn 3d": 39, "O 2p": 3, "the rest": 2}, "shares_within_0.3_eV_of_the_conduction_band_bottom_percent": {"Mn 3d": 83, "Cl 3p": 2, "H 1s": 1, "the rest": 13}, "shares_of_the_highest_filled_state_percent": {"Cl 3p": 62, "Mn 3d": 35, "O 2p": 1, "the rest": 1}, "shares_of_the_lowest_empty_state_percent": {"H 1s": 14, "Mn 3d": 1, "Cl 3p": 1, "the rest": 84}}, "structure": {"cell": {"a": 6.579, "b": 7.024, "c": 8.997, "alpha": 91.91, "beta": 108.27, "gamma": 113.06}, "sites": [["Rb", "2i", 0.24, 0.0642, 0.3291], ["Mn", "2i", 0.4989, 0.3309, 0.8308], ["O", "2i", 0.2487, 0.7523, 0.999], ["O", "2i", 0.2439, 0.4251, 0.6701], ["H", "2i", 0.0866, 0.7164, 0.9907], ["H", "2i", 0.1239, 0.4544, 0.694], ["H", "2i", 0.2491, 0.4735, 0.5704], ["H", "2i", 0.2687, 0.8158, 0.9065], ["Cl", "2i", 0.2601, 0.5801, 0.3465], ["Cl", "2i", 0.2545, 0.2816, 0.0085], ["Cl", "2i", 0.2728, 0.9533, 0.693]], "relaxed_in": "r²SCAN+U (U = 1.7 eV on Mn)", "starting_structure": "a measured one from the Crystallography Open Database"}, "ground_state": {"method": "r²SCAN+U", "program": "our DFT code", "energy_above_hull_meV_per_atom": 0, "magnetic_order": "antiferromagnetic"}, "notes_on_the_results": {"notes": ["The highest energy at which Rb 4p holds most of the states is −9.23 eV, and the next band begins 0.75 eV above that."]}, "run_times": {"this_property": ["Our DFT code, r²SCAN+U single point with density of states (44 atoms, 36 k-points, 315-point k-mesh for the density of states, spin-polarised): 5.4 min on 16 vCPUs (AMD EPYC)."]}}